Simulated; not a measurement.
{"material": "NiGe on AlGaSb₂(001)", "family": "semiconductors under one contact", "design": {"semiconductor": "AlGaSb2", "face": "(001)", "contact": "NiGe"}, "name": "NiGe on AlGaSb₂(001)", "semiconductor": "AlGaSb2", "semiconductor_face": "(001)", "contact": "NiGe", "contact_structure": "MnP type", "contact_space_group": "Pnma", "spin": "none, so any magnetic order is left out", "terminating_element": null, "segregated_element": null, "method": "Periodic cells of alternating semiconductor and contact, each with two interfaces and its own orientation of the contact, which takes the strain. The learned potential PET-MAD chose each cell's endings and arrangement. Our DFT code then relaxed all but the semiconductor's middle in r²SCAN (PAW, 480 eV). A barrier joins r²SCAN's Fermi level to the bulk's HSE06 band edges through the electrostatic potential in that middle, with spin–orbit coupling in the valence edge. It and the interface energy are means of the cell's two interfaces. The interface energy is against the bulk semiconductor and the strained contact, whose strain energy is the learned potential's, at the chemical potentials given, which are in the middle of any range that is left free, and against the pure element for any added atoms. That with no reservoir has each cell at the potentials that favour it least, of those that the two crystals allow with the difference between the two mixed elements held as given. A relaxation has settled once its forces are under 0.12 eV/Å and the next step promises under 0.03 eV, or once they are under 0.35 eV/Å and two steps have gained under 0.03 eV.", "check_against_measurements": {"summary": "The calculated electron barriers were compared with 84 published values, for cleanly laid metals and a few silicides on 16 semiconductors, and their difference between two semiconductors under one contact was 0.42 eV off (root mean square), or 0.38 eV without two partly finished cases. Diamond, SiC, GaN and ZnO were then set aside, as their barriers had been 0.6 to 1.2 eV off in separate checks of changing the contact, and on the other eleven it was 0.30 eV off, against 0.58 eV for predicting none, with barriers that were 0.16 eV too low on average, and nearly 0.4 eV on ZnS, ZnTe and CdTe. The difference between two contacts on one III–V crystal was worse than predicting none, and so was that between two nitrides or other such compounds on Si or Ge. On Ge, counting a later comparison, six of the seven contacts that were calculated under 0.35 eV measure 0.49 to 0.60. The ordered alloys, InAs, GaSb, AlSb, AlP, BP, BAs, BeTe, CdSe, the polar faces of CdS, compound contacts on any of these but Si and Ge, hole barriers, interface energies and the effect of changing the face are unchecked.", "properties": {"electron barrier": {"bar": "missed, with an error in a change of 0.42 eV, against a bar of 0.40 and 1.50 for predicting no change, once two partly finished cases are counted", "least_change_taken_as_resolved": "0.45 eV"}}, "failed": {"a barrier's change between two contacts on one III–V crystal": "an error in a change of 0.22 eV, against a bar of 0.40 and 0.17 for predicting no change", "a barrier's change between two nitrides or other such compounds on Si or Ge": "an error in a change of 0.36 eV, against a bar of 0.40 and 0.26 for predicting no change"}}, "notes": ["every interface is clean and at 0 K; the search lets the outer 3 to 4 Å of each crystal mix, which for a reactive metal can take up most or all of the contact, as that may be only 11 Å thick", "the search is short and can miss the lowest arrangement, and the barriers have no image lowering or band bending", "the k-mesh is shifted to leave out the zone's centre, so states at a band's very edge aren't sampled; a negative barrier means that the Fermi level lies in the band, and its size is rough", "VASP supplied the band edges' small steps from the k-mesh to the true extrema, and the spin–orbit shift", "the two mixed elements' chemical potentials differ as the energies of formation of AlSb and GaSb do, or as nearly as the contact allows", "AlGaSb₂ is an ordered crystal, which stands for the alloy with equal parts", "a parent compound's calculated gap is 0.2 to 0.4 eV too narrow, so this crystal's is probably narrower than the real alloy's"], "caution": "Some of these results are doubtful; see the notes after them.", "electron_barrier_eV": 0.46, "hole_barrier_eV": 0.39, "hse06_band_gap_eV": 0.85, "interface_energy_J_per_m2": 0.78, "interface_energy_with_no_reservoir_J_per_m2": 1.15, "values_are": "means over the cells", "cells_without_a_result": 0, "barrier_standard_error_eV": 0.1, "barrier_standard_error_is": "from the 0.14 eV by which such a contact's cells usually scatter", "chemical_potentials_against_the_elements_eV": {"Al": -0.3, "Ga": -0.23, "Sb": -0.23, "Ni": -0.26, "Ge": -0.26}, "cells": [{"contact_face": "(110)", "contact_strains_percent": [6.2, -2.7], "area_angstrom2": 38.0, "formula": "Al12Ga8Ge15Ni18Sb16", "electron_barrier_eV": 0.45, "hole_barrier_eV": 0.4, "interface_energy_J_per_m2": 0.71, "rough_electron_barriers_at_the_semiconductors_upper_and_lower_faces_from_the_field_in_its_middle_eV": [0.38, 0.51], "k_mesh": [4, 4, 1], "largest_force_eV_per_angstrom": 0.064, "relaxation_settled": true, "thickest_mixed_layer_angstrom": 0.4, "contact_atoms": 33, "contact_atoms_over_3.6_angstrom_from_the_semiconductors": 15, "structure_from_the_learned_potential": {"lattice_angstrom": [[4.358, 4.358, 0.0], [-4.358, 4.358, 0.0], [-1.041, 0.981, 37.812]], "species": ["Ni", "Ni", "Ge", "Ge", "Ni", "Ni", "Ge", "Al", "Ni", "Ni", "Al", "Al", "Sb", "Sb", "Ga", "Ga", "Sb", "Sb", "Al", "Al", "Sb", "Sb", "Ga", "Ga", "Sb", "Sb", "Al", "Al", "Sb", "Sb", "Ga", "Ga", "Sb", "Sb", "Al", "Al", "Sb", "Sb", "Ga", "Ga", "Sb", "Sb", "Al", "Al", "Al", "Ni", "Ni", "Ge", "Ge", "Ni", "Ni", "Ge", "Ge", "Ni", "Ni", "Ge", "Ge", "Ni", "Ni", "Ge", "Ge", "Ni", "Ni", "Ge", "Ge", "Ni", "Ni", "Ge", "Ge"], "cartesian_positions_angstrom": [[3.228, 3.707, -14.487], [-1.102, 3.728, -14.37], [-0.109, 5.945, -13.853], [1.089, 3.544, -13.462], [2.156, 5.713, -13.136], [-2.282, 5.775, -13.027], [-0.16, 0.204, -12.448], [-2.092, 3.582, -12.152], [-0.086, 2.369, -11.774], [0.171, 6.739, -11.694], [2.217, 2.896, -10.931], [2.181, 5.596, -10.692], [0.037, 2.197, -9.254], [-0.037, 6.496, -9.206], [0.03, -0.016, -7.728], [-0.028, 4.325, -7.685], [2.179, 4.358, -6.152], [-2.179, 4.358, -6.152], [2.179, 2.179, -4.608], [2.179, 6.537, -4.608], [0.0, 6.537, -3.064], [0.0, 2.179, -3.064], [0.0, 0.0, -1.532], [0.0, 4.358, -1.532], [2.179, 4.358, 0.0], [-2.179, 4.358, 0.0], [2.179, 2.179, 1.544], [2.179, 6.537, 1.544], [0.0, 6.537, 3.088], [0.0, 2.179, 3.088], [0.0, 0.0, 4.62], [0.0, 4.358, 4.62], [2.179, 4.358, 6.152], [-2.179, 4.358, 6.152], [2.147, 2.179, 7.682], [2.212, 6.538, 7.693], [-0.009, 6.548, 9.182], [0.008, 2.152, 9.285], [-0.012, 4.407, 10.737], [-0.045, 8.641, 10.816], [-2.163, 4.297, 12.3], [2.128, 4.458, 12.316], [1.417, 2.205, 13.741], [-1.343, 2.147, 14.069], [-3.992, 4.28, 14.771], [-1.766, 4.432, 14.84], [2.447, 4.228, 14.876], [-0.811, 6.492, 15.469], [0.334, 4.008, 15.707], [1.457, 6.343, 16.095], [1.375, 1.878, 16.285], [-0.884, 0.922, 16.867], [-2.506, 4.037, 17.156], [-0.368, 7.353, 17.716], [-0.377, 3.041, 17.779], [0.628, 5.254, 18.221], [1.837, 2.658, 18.559], [2.836, 4.879, 19.117], [-1.529, 4.909, 19.164], [-3.754, 3.898, 19.713], [-1.187, 2.685, 20.023], [0.951, 6.025, 20.513], [0.926, 1.686, 20.575], [1.94, 3.876, 21.103], [-1.2, 5.677, 21.427], [-0.192, 7.896, 21.975], [-0.179, 3.572, 22.065], [-2.393, 2.573, 22.495], [0.098, 1.329, 22.856]]}, "structure_relaxed_in_r2scan": {"lattice_angstrom": [[4.358, 4.358, 0.0], [-4.358, 4.358, 0.0], [-1.129, 1.045, 37.774]], "species": ["Ni", "Ni", "Ge", "Ge", "Ni", "Ni", "Ge", "Al", "Ni", "Ni", "Al", "Al", "Sb", "Sb", "Ga", "Ga", "Sb", "Sb", "Al", "Al", "Sb", "Sb", "Ga", "Ga", "Sb", "Sb", "Al", "Al", "Sb", "Sb", "Ga", "Ga", "Sb", "Sb", "Al", "Al", "Sb", "Sb", "Ga", "Ga", "Sb", "Sb", "Al", "Al", "Al", "Ni", "Ni", "Ge", "Ge", "Ni", "Ni", "Ge", "Ge", "Ni", "Ni", "Ge", "Ge", "Ni", "Ni", "Ge", "Ge", "Ni", "Ni", "Ge", "Ge", "Ni", "Ni", "Ge", "Ge"], "cartesian_positions_angstrom": [[3.232, 3.705, -14.476], [-1.074, 3.716, -14.33], [-0.115, 5.949, -13.824], [1.114, 3.588, -13.42], [2.148, 5.783, -13.177], [-2.282, 5.821, -13.024], [-0.194, 0.233, -12.428], [-2.103, 3.634, -12.111], [-0.097, 2.408, -11.767], [0.179, 6.77, -11.665], [2.212, 2.857, -10.879], [2.162, 5.545, -10.733], [0.019, 2.19, -9.254], [-0.037, 6.47, -9.192], [0.015, -0.022, -7.723], [-0.015, 4.308, -7.668], [2.179, 4.358, -6.152], [-2.179, 4.358, -6.152], [2.179, 2.179, -4.608], [2.179, 6.537, -4.608], [0.0, 6.537, -3.064], [0.0, 2.179, -3.064], [0.0, 0.0, -1.532], [0.0, 4.358, -1.532], [2.179, 4.358, 0.0], [-2.179, 4.358, 0.0], [2.179, 2.179, 1.544], [2.179, 6.537, 1.544], [0.0, 6.537, 3.088], [0.0, 2.179, 3.088], [0.0, 0.0, 4.62], [0.0, 4.358, 4.62], [2.179, 4.358, 6.152], [-2.179, 4.358, 6.152], [2.15, 2.178, 7.688], [2.197, 6.538, 7.694], [-0.012, 6.556, 9.184], [-0.004, 2.154, 9.272], [-0.026, 4.401, 10.715], [-0.06, 8.658, 10.814], [-2.17, 4.307, 12.272], [2.103, 4.482, 12.298], [1.397, 2.217, 13.707], [-1.359, 2.147, 14.036], [-3.947, 4.281, 14.805], [-1.718, 4.45, 14.804], [2.475, 4.211, 14.842], [-0.797, 6.505, 15.454], [0.367, 3.995, 15.702], [1.464, 6.328, 16.079], [1.386, 1.851, 16.267], [-0.9, 0.88, 16.864], [-2.492, 4.023, 17.139], [-0.37, 7.328, 17.719], [-0.381, 3.007, 17.753], [0.674, 5.244, 18.216], [1.832, 2.636, 18.555], [2.867, 4.883, 19.132], [-1.483, 4.894, 19.15], [-3.736, 3.859, 19.712], [-1.157, 2.69, 20.026], [0.946, 5.999, 20.54], [0.922, 1.637, 20.583], [1.964, 3.854, 21.091], [-1.218, 5.703, 21.43], [-0.182, 7.943, 22.012], [-0.162, 3.632, 22.078], [-2.388, 2.623, 22.466], [0.055, 1.387, 22.852]]}}, {"contact_face": "(001)", "contact_strains_percent": [6.3, -2.4], "area_angstrom2": 114.0, "formula": "Al33Ga25Ge60Ni72Sb48", "electron_barrier_eV": 0.48, "hole_barrier_eV": 0.37, "interface_energy_J_per_m2": 0.85, "rough_electron_barriers_at_the_semiconductors_upper_and_lower_faces_from_the_field_in_its_middle_eV": [0.62, 0.33], "depth_of_the_deepest_atom_whose_bonding_differs_from_the_bulks_angstrom": 4.6, "k_mesh": [4, 2, 1], "largest_force_eV_per_angstrom": 0.081, "relaxation_settled": true, "thickest_mixed_layer_angstrom": 0.4, "contact_atoms": 132, "contact_atoms_over_3.6_angstrom_from_the_semiconductors": 78, "structure_from_the_learned_potential": {"lattice_angstrom": [[8.716, 0.0, 0.0], [0.0, 13.075, 0.0], [-2.145, 5.526, 41.138]], "species": ["Ni", "Ni", "Ni", "Ni", "Ni", "Ni", "Ge", "Ge", "Ge", "Ge", "Ge", "Ge", "Ge", "Ge", "Ge", "Ge", "Ge", "Ge", "Ni", "Ni", "Ni", "Ni", "Ni", "Ni", "Ni", "Ni", "Ni", "Ni", "Ni", "Ni", "Al", "Al", "Al", "Al", "Al", "Al", "Al", "Al", "Sb", "Sb", "Sb", "Sb", "Sb", "Sb", "Ga", "Ga", "Ga", "Ga", "Ga", "Ga", "Sb", "Sb", "Sb", "Sb", "Sb", "Sb", "Al", "Al", "Al", "Al", "Al", "Al", "Sb", "Sb", "Sb", "Sb", "Sb", "Sb", "Ga", "Ga", "Ga", "Ga", "Ga", "Ga", "Sb", "Sb", "Sb", "Sb", "Sb", "Sb", "Al", "Al", "Al", "Al", "Al", "Al", "Sb", "Sb", "Sb", "Sb", "Sb", "Sb", "Ga", "Ga", "Ga", "Ga", "Ga", "Ga", "Sb", "Sb", "Sb", "Sb", "Sb", "Sb", "Al", "Al", "Al", "Al", "Al", "Al", "Sb", "Sb", "Sb", "Sb", "Sb", "Sb", "Ga", "Ga", "Ga", "Ga", "Ga", "Ga", "Sb", "Sb", "Sb", "Sb", "Sb", "Al", "Al", "Sb", "Al", "Al", "Al", "Al", "Ni", "Ni", "Ni", "Ni", "Ga", "Al", "Ni", "Ni", "Ni", "Ni", "Ge", "Ni", "Ge", "Ni", "Ge", "Ge", "Ge", "Ni", "Ge", "Ni", "Ge", "Ge", "Ge", "Ge", "Ge", "Ge", "Ni", "Ni", "Ni", "Ni", "Ni", "Ni", "Ni", "Ni", "Ni", "Ni", "Ni", "Ni", "Ge", "Ge", "Ge", "Ge", "Ge", "Ge", "Ge", "Ge", "Ge", "Ge", "Ge", "Ge", "Ni", "Ni", "Ni", "Ni", "Ni", "Ni", "Ni", "Ni", "Ni", "Ni", "Ni", "Ni", "Ge", "Ge", "Ge", "Ge", "Ge", "Ge", "Ge", "Ge", "Ge", "Ge", "Ge", "Ge", "Ni", "Ni", "Ni", "Ni", "Ni", "Ni", "Ni", "Ni", "Ni", "Ni", "Ni", "Ni", "Ge", "Ge", "Ge", "Ge", "Ge", "Ge", "Ge", "Ge", "Ge", "Ge", "Ge", "Ge", "Ni", "Ni", "Ni", "Ni", "Ni", "Ni"], "cartesian_positions_angstrom": [[6.806, 7.228, -14.566], [0.858, 11.617, -14.533], [6.701, 0.689, -14.526], [3.766, 9.566, -14.493], [3.778, 2.935, -14.476], [0.951, 5.032, -14.333], [5.994, 9.6, -13.949], [0.283, 0.875, -13.96], [6.04, 2.981, -13.832], [3.3, 5.31, -13.828], [0.355, 7.366, -13.773], [3.158, 11.779, -13.727], [2.811, 1.429, -12.978], [2.993, 8.138, -12.865], [5.914, 5.9, -12.855], [0.338, 10.307, -12.656], [5.652, 12.778, -12.618], [0.014, 3.756, -12.577], [7.457, 8.626, -12.491], [7.96, 12.569, -12.394], [2.347, 3.668, -12.315], [8.132, 6.097, -11.978], [2.63, 10.329, -11.894], [4.866, 2.075, -11.844], [4.998, 9.072, -11.815], [6.592, 3.924, -11.76], [0.768, 1.552, -11.716], [3.547, 12.836, -11.562], [4.1, 6.621, -11.495], [1.037, 8.139, -11.496], [1.8, 5.801, -11.434], [7.154, 1.572, -11.331], [4.282, 4.323, -11.182], [6.844, 10.641, -11.182], [1.27, 12.266, -11.085], [6.412, 7.42, -10.747], [2.611, 2.122, -10.42], [3.033, 8.46, -10.259], [4.368, 10.95, -9.902], [0.012, 6.632, -9.409], [4.951, 2.025, -9.2], [0.153, 2.125, -9.181], [8.622, 10.972, -9.15], [4.569, 6.488, -9.02], [-0.023, 0.004, -7.622], [8.724, 4.407, -7.758], [8.732, 8.782, -7.691], [4.352, -0.168, -7.737], [4.372, 4.2, -7.655], [4.316, 8.894, -7.737], [6.537, 13.075, -6.152], [6.537, 4.358, -6.152], [6.537, 8.716, -6.152], [2.179, 0.0, -6.152], [2.179, 4.358, -6.152], [2.179, 8.716, -6.152], [6.537, 10.896, -4.608], [6.537, 2.179, -4.608], [6.537, 6.537, -4.608], [2.179, 10.896, -4.608], [2.179, 2.179, -4.608], [2.179, 6.537, -4.608], [0.0, 10.896, -3.064], [8.716, 2.179, -3.064], [8.716, 6.537, -3.064], [4.358, 10.896, -3.064], [4.358, 2.179, -3.064], [4.358, 6.537, -3.064], [0.0, 0.0, -1.532], [8.716, 4.358, -1.532], [8.716, 8.716, -1.532], [4.358, 0.0, -1.532], [4.358, 4.358, -1.532], [4.358, 8.716, -1.532], [6.537, 13.075, 0.0], [6.537, 4.358, 0.0], [6.537, 8.716, 0.0], [2.179, 0.0, 0.0], [2.179, 4.358, 0.0], [2.179, 8.716, 0.0], [6.537, 10.896, 1.544], [6.537, 2.179, 1.544], [6.537, 6.537, 1.544], [2.179, 10.896, 1.544], [2.179, 2.179, 1.544], [2.179, 6.537, 1.544], [0.0, 10.896, 3.088], [8.716, 2.179, 3.088], [8.716, 6.537, 3.088], [4.358, 10.896, 3.088], [4.358, 2.179, 3.088], [4.358, 6.537, 3.088], [0.0, 0.0, 4.62], [8.716, 4.358, 4.62], [8.716, 8.716, 4.62], [4.358, 0.0, 4.62], [4.358, 4.358, 4.62], [4.358, 8.716, 4.62], [6.537, 13.075, 6.152], [6.537, 4.358, 6.152], [6.537, 8.716, 6.152], [2.179, 0.0, 6.152], [2.179, 4.358, 6.152], [2.179, 8.716, 6.152], [6.54, 10.896, 7.673], [6.575, 2.148, 7.682], [6.576, 6.572, 7.658], [2.144, 10.912, 7.682], [2.129, 2.194, 7.733], [2.182, 6.505, 7.679], [4.396, 6.47, 9.177], [4.341, 10.945, 9.176], [0.018, 6.523, 9.229], [4.388, 2.186, 9.202], [8.69, 10.958, 9.255], [8.666, 2.19, 9.351], [4.263, 8.697, 10.586], [5.346, 4.31, 10.607], [0.113, 8.743, 10.703], [7.939, 4.424, 10.742], [4.32, 0.042, 10.761], [8.602, -0.004, 10.926], [2.48, 4.34, 11.879], [6.498, 8.579, 11.98], [2.265, 8.751, 12.358], [2.166, 12.915, 12.379], [6.336, 0.077, 12.466], [0.07, 4.496, 13.173], [6.754, 6.251, 13.36], [5.27, 3.869, 13.405], [1.976, 2.227, 13.525], [6.075, 10.688, 13.591], [2.349, 6.401, 13.819], [3.069, 10.787, 14.159], [6.208, 1.691, 14.504], [3.036, 4.163, 14.535], [6.404, 8.304, 14.616], [0.068, 6.42, 14.724], [0.166, 8.808, 14.768], [8.482, 2.204, 14.861], [4.91, 12.514, 14.877], [4.768, 5.951, 14.965], [2.327, 13.016, 15.034], [7.261, 4.286, 15.139], [4.042, 8.037, 15.45], [7.417, 10.645, 15.505], [4.08, 1.654, 15.473], [4.906, 10.14, 15.588], [0.887, 11.213, 15.667], [7.093, 12.962, 15.775], [0.956, 4.563, 15.817], [1.951, 2.393, 15.94], [6.84, 6.496, 16.046], [2.436, 9.482, 16.347], [3.624, 4.885, 16.76], [6.438, 2.715, 16.77], [0.882, 7.265, 16.872], [3.716, 11.66, 16.84], [0.779, 0.627, 16.933], [6.577, 9.124, 17.024], [0.025, 3.062, 17.435], [0.159, 9.597, 17.519], [6.012, 11.659, 17.483], [5.91, 5.003, 17.507], [3.128, 7.242, 17.555], [3.074, 0.757, 17.526], [1.656, 11.654, 18.035], [1.589, 5.18, 18.072], [7.428, 0.76, 18.054], [4.513, 9.46, 18.108], [7.494, 7.242, 18.212], [4.422, 2.893, 17.988], [2.212, 9.285, 18.742], [2.124, 2.792, 18.604], [8.024, 11.479, 18.712], [5.128, 7.053, 18.717], [7.975, 4.908, 18.727], [5.132, 0.548, 18.655], [2.546, 12.969, 19.774], [2.546, 6.432, 19.792], [8.316, 2.124, 19.726], [5.451, 10.807, 19.752], [8.384, 8.685, 19.794], [5.385, 4.204, 19.732], [3.154, 10.627, 20.396], [3.09, 4.061, 20.333], [0.232, 12.817, 20.359], [6.062, 8.412, 20.366], [0.21, 6.272, 20.35], [6.026, 1.865, 20.364], [1.709, 8.438, 20.954], [1.65, 1.902, 20.889], [7.492, 10.622, 20.974], [4.586, 6.222, 20.978], [7.442, 4.063, 20.956], [4.594, 12.782, 20.95], [1.099, 10.847, 21.574], [1.053, 4.286, 21.521], [6.901, 12.98, 21.55], [4.026, 8.636, 21.556], [6.889, 6.434, 21.555], [3.964, 2.09, 21.509], [3.663, 11.478, 22.661], [3.602, 4.911, 22.624], [0.757, 0.58, 22.616], [6.56, 9.278, 22.641], [0.728, 7.12, 22.619], [6.522, 2.719, 22.63], [3.057, 0.794, 23.227], [3.042, 7.32, 23.212], [0.127, 2.934, 23.178], [5.988, 11.654, 23.248], [0.16, 9.497, 23.234], [5.916, 5.108, 23.219], [1.615, 11.7, 23.844], [1.56, 5.148, 23.795], [7.432, 0.744, 23.81], [4.517, 9.485, 23.834], [7.404, 7.291, 23.812], [4.472, 2.931, 23.788], [2.2, 9.293, 24.424], [2.167, 2.806, 24.397], [8.027, 11.45, 24.45], [5.089, 7.114, 24.395], [7.963, 4.874, 24.346], [5.132, 0.605, 24.381], [2.567, 13.056, 25.502], [2.517, 6.478, 25.464], [8.299, 2.12, 25.464], [5.517, 10.761, 25.508], [8.299, 8.633, 25.499], [5.366, 4.204, 25.522], [3.18, 10.619, 26.093], [3.064, 4.14, 26.161], [0.24, 12.813, 26.115], [5.982, 8.431, 26.138], [0.213, 6.178, 25.994], [6.025, 1.875, 26.177]]}, "structure_relaxed_in_r2scan": {"lattice_angstrom": [[8.716, 0.0, 0.0], [0.0, 13.075, 0.0], [-2.139, 5.538, 41.186]], "species": ["Ni", "Ni", "Ni", "Ni", "Ni", "Ni", "Ge", "Ge", "Ge", "Ge", "Ge", "Ge", "Ge", "Ge", "Ge", "Ge", "Ge", "Ge", "Ni", "Ni", "Ni", "Ni", "Ni", "Ni", "Ni", "Ni", "Ni", "Ni", "Ni", "Ni", "Al", "Al", "Al", "Al", "Al", "Al", "Al", "Al", "Sb", "Sb", "Sb", "Sb", "Sb", "Sb", "Ga", "Ga", "Ga", "Ga", "Ga", "Ga", "Sb", "Sb", "Sb", "Sb", "Sb", "Sb", "Al", "Al", "Al", "Al", "Al", "Al", "Sb", "Sb", "Sb", "Sb", "Sb", "Sb", "Ga", "Ga", "Ga", "Ga", "Ga", "Ga", "Sb", "Sb", "Sb", "Sb", "Sb", "Sb", "Al", "Al", "Al", "Al", "Al", "Al", "Sb", "Sb", "Sb", "Sb", "Sb", "Sb", "Ga", "Ga", "Ga", "Ga", "Ga", "Ga", "Sb", "Sb", "Sb", "Sb", "Sb", "Sb", "Al", "Al", "Al", "Al", "Al", "Al", "Sb", "Sb", "Sb", "Sb", "Sb", "Sb", "Ga", "Ga", "Ga", "Ga", "Ga", "Ga", "Sb", "Sb", "Sb", "Sb", "Sb", "Al", "Al", "Sb", "Al", "Al", "Al", "Al", "Ni", "Ni", "Ni", "Ni", "Ga", "Al", "Ni", "Ni", "Ni", "Ni", "Ge", "Ni", "Ge", "Ni", "Ge", "Ge", "Ge", "Ni", "Ge", "Ni", "Ge", "Ge", "Ge", "Ge", "Ge", "Ge", "Ni", "Ni", "Ni", "Ni", "Ni", "Ni", "Ni", "Ni", "Ni", "Ni", "Ni", "Ni", "Ge", "Ge", "Ge", "Ge", "Ge", "Ge", "Ge", "Ge", "Ge", "Ge", "Ge", "Ge", "Ni", "Ni", "Ni", "Ni", "Ni", "Ni", "Ni", "Ni", "Ni", "Ni", "Ni", "Ni", "Ge", "Ge", "Ge", "Ge", "Ge", "Ge", "Ge", "Ge", "Ge", "Ge", "Ge", "Ge", "Ni", "Ni", "Ni", "Ni", "Ni", "Ni", "Ni", "Ni", "Ni", "Ni", "Ni", "Ni", "Ge", "Ge", "Ge", "Ge", "Ge", "Ge", "Ge", "Ge", "Ge", "Ge", "Ge", "Ge", "Ni", "Ni", "Ni", "Ni", "Ni", "Ni"], "cartesian_positions_angstrom": [[6.773, 7.242, -14.611], [0.819, 11.598, -14.568], [6.684, 0.659, -14.59], [3.75, 9.537, -14.536], [3.762, 2.941, -14.482], [0.97, 4.997, -14.361], [5.97, 9.579, -13.967], [0.251, 0.883, -13.972], [6.038, 2.93, -13.817], [3.314, 5.313, -13.842], [0.317, 7.31, -13.805], [3.128, 11.757, -13.752], [2.815, 1.407, -12.996], [3.007, 8.119, -12.883], [5.958, 5.91, -12.87], [0.335, 10.293, -12.684], [5.632, 12.786, -12.651], [0.008, 3.734, -12.61], [7.452, 8.599, -12.521], [7.944, 12.555, -12.437], [2.343, 3.637, -12.35], [8.167, 6.088, -11.932], [2.624, 10.317, -11.868], [4.863, 2.066, -11.804], [5.011, 9.069, -11.83], [6.604, 3.938, -11.783], [0.784, 1.527, -11.722], [3.523, 12.799, -11.604], [4.154, 6.618, -11.491], [1.023, 8.133, -11.606], [1.829, 5.806, -11.46], [7.171, 1.558, -11.343], [4.259, 4.309, -11.207], [6.835, 10.643, -11.214], [1.242, 12.236, -11.105], [6.443, 7.451, -10.729], [2.644, 2.045, -10.425], [2.99, 8.449, -10.302], [4.366, 10.936, -9.905], [0.042, 6.648, -9.408], [4.982, 2.043, -9.175], [0.183, 2.142, -9.182], [8.556, 10.997, -9.142], [4.555, 6.55, -8.993], [-0.025, 0.027, -7.607], [8.728, 4.434, -7.775], [8.74, 8.797, -7.7], [4.355, -0.19, -7.751], [4.366, 4.222, -7.65], [4.323, 8.981, -7.726], [6.537, 13.075, -6.152], [6.537, 4.358, -6.152], [6.537, 8.716, -6.152], [2.179, 0.0, -6.152], [2.179, 4.358, -6.152], [2.179, 8.716, -6.152], [6.537, 10.896, -4.608], [6.537, 2.179, -4.608], [6.537, 6.537, -4.608], [2.179, 10.896, -4.608], [2.179, 2.179, -4.608], [2.179, 6.537, -4.608], [0.0, 10.896, -3.064], [8.716, 2.179, -3.064], [8.716, 6.537, -3.064], [4.358, 10.896, -3.064], [4.358, 2.179, -3.064], [4.358, 6.537, -3.064], [0.0, 0.0, -1.532], [8.716, 4.358, -1.532], [8.716, 8.716, -1.532], [4.358, 0.0, -1.532], [4.358, 4.358, -1.532], [4.358, 8.716, -1.532], [6.537, 13.075, 0.0], [6.537, 4.358, 0.0], [6.537, 8.716, 0.0], [2.179, 0.0, 0.0], [2.179, 4.358, 0.0], [2.179, 8.716, 0.0], [6.537, 10.896, 1.544], [6.537, 2.179, 1.544], [6.537, 6.537, 1.544], [2.179, 10.896, 1.544], [2.179, 2.179, 1.544], [2.179, 6.537, 1.544], [0.0, 10.896, 3.088], [8.716, 2.179, 3.088], [8.716, 6.537, 3.088], [4.358, 10.896, 3.088], [4.358, 2.179, 3.088], [4.358, 6.537, 3.088], [0.0, 0.0, 4.62], [8.716, 4.358, 4.62], [8.716, 8.716, 4.62], [4.358, 0.0, 4.62], [4.358, 4.358, 4.62], [4.358, 8.716, 4.62], [6.537, 13.075, 6.152], [6.537, 4.358, 6.152], [6.537, 8.716, 6.152], [2.179, 0.0, 6.152], [2.179, 4.358, 6.152], [2.179, 8.716, 6.152], [6.544, 10.897, 7.687], [6.574, 2.149, 7.692], [6.584, 6.566, 7.673], [2.155, 10.914, 7.691], [2.153, 2.196, 7.743], [2.202, 6.502, 7.688], [4.406, 6.445, 9.189], [4.35, 10.953, 9.194], [0.037, 6.534, 9.234], [4.397, 2.206, 9.216], [8.703, 10.955, 9.267], [8.686, 2.184, 9.342], [4.274, 8.687, 10.549], [5.397, 4.311, 10.629], [0.129, 8.744, 10.726], [8.006, 4.426, 10.735], [4.344, 0.057, 10.752], [8.592, -0.01, 10.935], [2.431, 4.331, 11.819], [6.497, 8.568, 11.96], [2.313, 8.79, 12.335], [2.193, 12.936, 12.332], [6.334, 0.084, 12.486], [0.09, 4.501, 13.224], [6.778, 6.266, 13.367], [5.231, 3.862, 13.431], [2.024, 2.242, 13.533], [6.087, 10.654, 13.595], [2.324, 6.451, 13.763], [3.061, 10.81, 14.162], [6.185, 1.723, 14.509], [2.966, 4.255, 14.503], [6.399, 8.301, 14.629], [0.062, 6.42, 14.742], [0.135, 8.821, 14.819], [8.487, 2.182, 14.866], [4.929, 12.489, 14.86], [4.794, 5.95, 14.932], [2.349, 13.07, 14.942], [7.232, 4.262, 15.127], [4.043, 8.017, 15.487], [7.407, 10.66, 15.506], [4.095, 1.6, 15.523], [4.887, 10.122, 15.596], [0.901, 11.224, 15.659], [7.113, 12.986, 15.786], [0.942, 4.575, 15.865], [1.975, 2.424, 15.943], [6.835, 6.488, 16.054], [2.416, 9.466, 16.343], [3.621, 4.909, 16.743], [6.453, 2.689, 16.797], [0.864, 7.26, 16.883], [3.704, 11.664, 16.823], [0.778, 0.617, 16.883], [6.581, 9.129, 17.01], [0.046, 3.066, 17.461], [0.165, 9.581, 17.546], [6.016, 11.655, 17.488], [5.915, 4.985, 17.506], [3.104, 7.261, 17.588], [3.046, 0.757, 17.532], [1.658, 11.63, 18.043], [1.609, 5.176, 18.109], [7.422, 0.759, 18.082], [4.527, 9.445, 18.109], [7.483, 7.264, 18.221], [4.408, 2.935, 17.976], [2.218, 9.293, 18.752], [2.12, 2.756, 18.634], [8.024, 11.458, 18.728], [5.118, 7.031, 18.73], [7.97, 4.899, 18.74], [5.115, 0.552, 18.648], [2.525, 12.981, 19.762], [2.535, 6.474, 19.815], [8.308, 2.142, 19.73], [5.437, 10.833, 19.736], [8.374, 8.722, 19.802], [5.371, 4.21, 19.736], [3.14, 10.626, 20.414], [3.058, 4.075, 20.346], [0.191, 12.829, 20.358], [6.039, 8.411, 20.365], [0.187, 6.285, 20.351], [6.006, 1.853, 20.383], [1.683, 8.44, 20.995], [1.633, 1.903, 20.922], [7.452, 10.634, 21.006], [4.564, 6.207, 21.003], [7.414, 4.06, 20.974], [4.568, 12.781, 20.957], [1.086, 10.882, 21.586], [1.032, 4.315, 21.544], [6.891, 13.001, 21.573], [4.023, 8.665, 21.585], [6.882, 6.466, 21.574], [3.953, 2.106, 21.522], [3.676, 11.441, 22.665], [3.591, 4.88, 22.638], [0.755, 0.548, 22.616], [6.563, 9.243, 22.646], [0.717, 7.084, 22.62], [6.523, 2.673, 22.633], [3.066, 0.781, 23.224], [3.044, 7.318, 23.211], [0.13, 2.931, 23.187], [6.01, 11.639, 23.246], [0.184, 9.501, 23.24], [5.928, 5.098, 23.199], [1.637, 11.688, 23.864], [1.556, 5.143, 23.827], [7.458, 0.721, 23.843], [4.538, 9.47, 23.877], [7.416, 7.286, 23.842], [4.48, 2.92, 23.803], [2.209, 9.272, 24.456], [2.156, 2.769, 24.411], [8.035, 11.426, 24.473], [5.082, 7.073, 24.402], [7.952, 4.851, 24.377], [5.139, 0.576, 24.393], [2.552, 13.067, 25.51], [2.505, 6.489, 25.488], [8.289, 2.13, 25.484], [5.533, 10.795, 25.527], [8.297, 8.643, 25.505], [5.351, 4.218, 25.514], [3.195, 10.591, 26.131], [3.029, 4.112, 26.156], [0.218, 12.816, 26.132], [5.958, 8.434, 26.122], [0.183, 6.184, 26.027], [6.001, 1.87, 26.194]]}}], "notes_on_the_results": {"notes": ["the search could add or remove atoms at the chemical potentials given, as if from a reservoir, and the interface energy includes what that gained; had the two crystals been their only source, with pure elements left over or the alloy's proportions shifted, the same cells would give 1.15 J/m², or less if those elements reacted in turn", "along (001) this ordered alloy is a stack of pure planes, and the search tried only three of each face's four endings, so which parent compound's layer meets the contact, and a surplus of up to a plane, may come from that limit or from only a slight preference"]}, "run_times": ["structure search with the learned potential PET-MAD, 4 runs (69 to 238 atoms): 283 to 958 s each on 16 vCPUs (Intel Xeon).", "r²SCAN relaxation in our DFT code (69 atoms): 43 s on 16 vCPUs (AMD EPYC).", "r²SCAN single point in our DFT code (69 atoms): 155 s on 16 vCPUs (AMD EPYC).", "r²SCAN relaxation in our DFT code (238 atoms): 965 s on 60 vCPUs (AMD EPYC).", "r²SCAN single point in our DFT code (238 atoms): 241 s on 60 vCPUs (AMD EPYC)."]}